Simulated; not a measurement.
{"pair": "Kr–Ta", "atomic_numbers": [36, 73], "series": ["Short-range repulsion between Kr and another atom", "Short-range repulsion between Ta and another atom"], "about": "The energy of two neutral atoms as they're pushed together, over that of the separate atoms in the same method. It sets how an ion scatters and slows in plasma etching, sputtering and implantation. Each value is that of the lowest electronic state found with the nuclei at rest. A real collision can be too fast to stay in that state, and can eject electrons, and in a solid the neighbours change the last few eV.", "method": "All-electron calculations in PySCF, spin-unrestricted, with scalar relativity (spin-free X2C), Gaussian nuclei, density fitting and no spin–orbit coupling. The basis is Dyall's uncontracted all-electron triple-zeta one, to which we added even-tempered diffuse functions, and d and f functions in its gaps. It has no counterpoise correction. Of the functionals, r²SCAN is the main one, and only ωB97M-V has a term for dispersion.", "search": "At each distance r²SCAN searched the spins and the numbers of filled σ, π, δ and φ orbitals, in the like double-zeta basis, with real orbitals and the symmetry C2v. It moved one electron at a time, tried the neighbouring distances' configurations and orbitals, and tried opposite spins on the two atoms. The other methods ranked up to twelve of its configurations within 2 eV of its lowest, in that basis. Its own lowest few and each of theirs were then run in the triple-zeta basis, where each method gives its lowest. They all start from r²SCAN's orbitals, so they can miss a state that it puts higher or lacks, as where Hartree–Fock would part the two spins further, or slide into another of the same symmetry. No solution's stability was tested, so one may be a saddle point, and too high. For each free atom, up to eight within 2 eV were run in every method. A d-block atom was also run from every high-spin filling of its s and d orbitals, and of their hybrids. Under about 100 eV, Hartree–Fock then made a like search of its own for the pair, and gives the lower of its two results. MP2 and CCSD(T) weren't run on that search's states.", "correlated_methods": "CCSD(T) is unrestricted MP2 in the triple-zeta basis, plus the difference between CCSD(T) and MP2 in the double-zeta one, without its highest empty orbitals. For the pair it's the lowest over the configurations that are lowest in r²SCAN, ωB97M-V or MP2. A run with an amplitude over 0.6 has broken down, and isn't counted, for the pair or for an atom. CCSD(T) also needs the same Hartree–Fock determinant in both bases. So under 100 eV it isn't given where a jump in the difference between their MP2 correlation energies suggests otherwise, as at about 0.2% of points. MP2 and CCSD(T) correlate the outer 33 of the 109 electrons, and are given only at distances where a gap still lies between those and the rest. In MP2 tests of four heavy pairs that freeze shallow shells, that raised the repulsion by up to 4% at 20 to 110 eV, and by up to 16% at a few eV.", "formulas": "ZBL, Kr–C and Molière aren't calculations of this pair. They're the general screened Coulomb formulas that simulators of sputtering and implantation use, with the last two on Firsov's screening length, as in SDTrimSP's manual (Mutzke et al., report IPP 2019-02).", "numerical_checks": "A sample of 89 pairs was searched again, about twice as widely. Atoms with open d shells are the hardest to search, and there is one such atom in 39 of those pairs, and two in 14. Of the sample's 1845 distances, the second search was over 0.05 eV lower at 5 (at worst by 0.08 eV, for Mg–La at 2.2 Å, or 4% of its energy of 2.11 eV), and the first at 4 (at worst by 0.12 eV, for Br–Zr at 2 Å, or 7.1% of its energy of -1.67 eV). At 24 test geometries of 12 pairs, a much finer grid, exact integrals on the same density, and dropping fewer nearly dependent functions each moved r²SCAN's repulsion by at most 0.004 eV, and at most 0.7%.", "lab_check": "This sort of pair hasn't been checked against measurements, which we have only for pairs of noble gases. Pairs of noble gases missed our check against 26 curves of 14 pairs, which were fitted to the scattering of fast beams between 1954 and 1974, and mostly come from one review (Leonas, Sov. Phys. Usp. 15, 266 (1973)). At the middles of those curves, from 0.4 to 78 eV, r²SCAN's closest approach is off by a mean 5.4% (the mark was 5%, the signed mean is +3.7% and the worst 13%), CCSD(T)'s by 5.4% and the ZBL formula's by 9.7%. In its changes between pairs, of a mean 0.61 Å, r²SCAN is off by 21% (the mark was a third), with the right sign in 219 of the 222 over 0.1 Å.", "doubts": ["All the methods lack spin–orbit coupling, which is strong in Ta. In rough tests of six pairs with W, Pt, Pb or Bi (smeared r²SCAN without spin, in the double-zeta basis), it raised the repulsion by 8 to 48% at 2 to 5 eV, and moved it by up to 5% near 35 eV, and by at most 0.6% over 200 eV. So the last few eV are probably too low, and the free atom's spin needn't be the real one's."], "free_atoms_in_r²SCAN": {"Kr": {"spin": 0, "highest_filled_level_eV": -9.65}, "Ta": {"spin": 3, "highest_filled_level_eV": -4.72}}, "energies_eV": [{"distance_Å": 0.35, "r²SCAN": 8960.1, "LDA": 8940.9, "PBE0": 8954.5, "ωB97M-V": 8959.7, "Hartree–Fock": 8960.8, "ZBL": 9920.8, "Kr–C": 9006.5, "Molière": 10239.6}, {"distance_Å": 0.4, "r²SCAN": 6122.2, "LDA": 6106.6, "PBE0": 6118.6, "ωB97M-V": 6123.1, "Hartree–Fock": 6125.0, "ZBL": 6832.9, "Kr–C": 6150.2, "Molière": 7313.9}, {"distance_Å": 0.45, "r²SCAN": 4318.9, "LDA": 4306.2, "PBE0": 4316.5, "ωB97M-V": 4320.4, "Hartree–Fock": 4323.0, "ZBL": 4839.4, "Kr–C": 4313.3, "Molière": 5335.0}, {"distance_Å": 0.5, "r²SCAN": 3099.0, "LDA": 3087.8, "PBE0": 3097.3, "ωB97M-V": 3100.6, "Hartree–Fock": 3104.4, "ZBL": 3505.8, "Kr–C": 3092.6, "Molière": 3952.0}, {"distance_Å": 0.6, "r²SCAN": 1622.9, "LDA": 1615.1, "PBE0": 1621.9, "ωB97M-V": 1624.1, "Hartree–Fock": 1625.6, "MP2": 1623.8, "CCSD(T)": 1625.1, "ZBL": 1939.2, "Kr–C": 1675.6, "Molière": 2240.9}, {"distance_Å": 0.7, "r²SCAN": 910.4, "LDA": 904.4, "PBE0": 910.0, "ωB97M-V": 911.7, "Hartree–Fock": 913.2, "MP2": 910.0, "CCSD(T)": 911.5, "ZBL": 1130.7, "Kr–C": 957.4, "Molière": 1310.1}, {"distance_Å": 0.8, "r²SCAN": 545.9, "LDA": 540.7, "PBE0": 545.8, "ωB97M-V": 547.2, "Hartree–Fock": 549.9, "MP2": 545.3, "CCSD(T)": 547.1, "ZBL": 685.7, "Kr–C": 568.4, "Molière": 782.4}, {"distance_Å": 0.9, "r²SCAN": 340.8, "LDA": 336.2, "PBE0": 340.8, "ωB97M-V": 342.1, "Hartree–Fock": 346.0, "MP2": 340.2, "CCSD(T)": 342.2, "ZBL": 429.0, "Kr–C": 346.9, "Molière": 474.8}, {"distance_Å": 1.0, "r²SCAN": 218.3, "LDA": 214.2, "PBE0": 218.4, "ωB97M-V": 219.6, "Hartree–Fock": 224.2, "MP2": 217.4, "CCSD(T)": 219.6, "ZBL": 275.4, "Kr–C": 216.1, "Molière": 291.8}, {"distance_Å": 1.1, "r²SCAN": 142.7, "LDA": 139.1, "PBE0": 143.0, "ωB97M-V": 144.2, "Hartree–Fock": 149.1, "MP2": 141.6, "CCSD(T)": 143.8, "ZBL": 180.9, "Kr–C": 136.7, "Molière": 181.1}, {"distance_Å": 1.2, "r²SCAN": 94.74, "LDA": 91.68, "PBE0": 95.08, "ωB97M-V": 96.09, "Hartree–Fock": 100.7, "MP2": 93.97, "CCSD(T)": 95.9, "ZBL": 121.3, "Kr–C": 87.45, "Molière": 113.4}, {"distance_Å": 1.3, "r²SCAN": 63.5, "LDA": 60.81, "PBE0": 63.78, "ωB97M-V": 64.66, "Hartree–Fock": 68.49, "MP2": 62.82, "CCSD(T)": 64.51, "ZBL": 82.86, "Kr–C": 56.47, "Molière": 71.46}, {"distance_Å": 1.4, "r²SCAN": 43.02, "LDA": 40.64, "PBE0": 43.09, "ωB97M-V": 43.82, "Hartree–Fock": 47.15, "MP2": 42.53, "CCSD(T)": 43.89, "ZBL": 57.55, "Kr–C": 36.73, "Molière": 45.31}, {"distance_Å": 1.5, "r²SCAN": 29.16, "LDA": 27.05, "PBE0": 29.2, "ωB97M-V": 29.85, "Hartree–Fock": 32.83, "MP2": 28.77, "CCSD(T)": 29.94, "ZBL": 40.6, "Kr–C": 24.04, "Molière": 28.87}, {"distance_Å": 1.6, "r²SCAN": 19.82, "LDA": 17.95, "PBE0": 19.85, "ωB97M-V": 20.41, "Hartree–Fock": 23.01, "MP2": 19.52, "CCSD(T)": 20.51, "ZBL": 29.03, "Kr–C": 15.81, "Molière": 18.48}, {"distance_Å": 1.8, "r²SCAN": 9.146, "LDA": 7.793, "PBE0": 9.191, "ωB97M-V": 9.646, "Hartree–Fock": 11.25, "MP2": 9.101, "CCSD(T)": 9.692, "ZBL": 15.39, "Kr–C": 6.921, "Molière": 7.66}, {"distance_Å": 2.0, "r²SCAN": 4.088, "LDA": 3.099, "PBE0": 4.126, "ωB97M-V": 4.449, "Hartree–Fock": 5.522, "MP2": 4.083, "CCSD(T)": 4.459, "ZBL": 8.483, "Kr–C": 3.07, "Molière": 3.214}, {"distance_Å": 2.2, "r²SCAN": 1.791, "LDA": 1.085, "PBE0": 1.861, "ωB97M-V": 2.067, "Hartree–Fock": 2.761, "MP2": 1.849, "CCSD(T)": 2.049, "ZBL": 4.817, "Kr–C": 1.376, "Molière": 1.362}, {"distance_Å": 2.4, "r²SCAN": 0.796, "LDA": 0.287, "PBE0": 0.88, "ωB97M-V": 1.003, "Hartree–Fock": 1.46, "MP2": 0.895, "CCSD(T)": 0.975, "ZBL": 2.797, "Kr–C": 0.622, "Molière": 0.582}, {"distance_Å": 2.6, "r²SCAN": 0.397, "LDA": -0.001, "PBE0": 0.456, "ωB97M-V": 0.527, "Hartree–Fock": 0.858, "MP2": 0.476, "CCSD(T)": 0.506, "ZBL": 1.651, "Kr–C": 0.283, "Molière": 0.251}, {"distance_Å": 2.8, "r²SCAN": 0.204, "LDA": -0.098, "PBE0": 0.259, "ωB97M-V": 0.296, "Hartree–Fock": 0.579, "MP2": 0.27, "CCSD(T)": 0.287, "ZBL": 0.987, "Kr–C": 0.13, "Molière": 0.108}, {"distance_Å": 3.0, "r²SCAN": 0.109, "LDA": -0.127, "PBE0": 0.153, "ωB97M-V": 0.166, "Hartree–Fock": 0.442, "MP2": 0.153, "CCSD(T)": 0.168, "ZBL": 0.596, "Kr–C": 0.06, "Molière": 0.047}, {"distance_Å": 3.25, "r²SCAN": 0.049, "LDA": -0.128, "PBE0": 0.077, "ωB97M-V": 0.07, "Hartree–Fock": 0.312, "MP2": 0.063, "CCSD(T)": 0.078, "ZBL": 0.32, "Kr–C": 0.023, "Molière": 0.017}, {"distance_Å": 3.5, "r²SCAN": 0.019, "LDA": -0.115, "PBE0": 0.033, "ωB97M-V": 0.016, "Hartree–Fock": 0.199, "MP2": 0.01, "CCSD(T)": 0.025, "ZBL": 0.174, "Kr–C": 0.009, "Molière": 0.006}], "closest_approach": {"about": "The turning point of a head-on collision with that energy in the centre-of-mass frame, by interpolating each method's energies.", "values": [{"energy_eV": 1, "distance_Å": {"r²SCAN": 2.341, "LDA": 2.214, "PBE0": 2.364, "ωB97M-V": 2.401, "Hartree–Fock": 2.537, "MP2": 2.368, "CCSD(T)": 2.393, "ZBL": 2.795, "Kr–C": 2.28, "Molière": 2.273}, "formulas'_errors_in_%_of_r²SCAN's_distance": {"ZBL": 19.4, "Kr–C": -2.6, "Molière": -2.9}, "of_the_methods_but_Hartree–Fock": {"spread_in_%_of_r²SCAN's_distance": 8.0, "against_ZBL": "all stop the atoms closer together"}}, {"energy_eV": 3, "distance_Å": {"r²SCAN": 2.075, "LDA": 2.007, "PBE0": 2.079, "ωB97M-V": 2.102, "Hartree–Fock": 2.175, "MP2": 2.077, "CCSD(T)": 2.101, "ZBL": 2.374, "Kr–C": 2.006, "Molière": 2.016}, "formulas'_errors_in_%_of_r²SCAN's_distance": {"ZBL": 14.4, "Kr–C": -3.3, "Molière": -2.9}, "of_the_methods_but_Hartree–Fock": {"spread_in_%_of_r²SCAN's_distance": 4.6, "against_ZBL": "all stop the atoms closer together"}}, {"energy_eV": 10, "distance_Å": {"r²SCAN": 1.777, "LDA": 1.742, "PBE0": 1.778, "ωB97M-V": 1.79, "Hartree–Fock": 1.833, "MP2": 1.776, "CCSD(T)": 1.792, "ZBL": 1.944, "Kr–C": 1.71, "Molière": 1.739}, "formulas'_errors_in_%_of_r²SCAN's_distance": {"ZBL": 9.4, "Kr–C": -3.8, "Molière": -2.1}, "of_the_methods_but_Hartree–Fock": {"spread_in_%_of_r²SCAN's_distance": 2.8, "against_ZBL": "all stop the atoms closer together"}}, {"energy_eV": 30, "distance_Å": {"r²SCAN": 1.493, "LDA": 1.475, "PBE0": 1.493, "ωB97M-V": 1.499, "Hartree–Fock": 1.525, "MP2": 1.489, "CCSD(T)": 1.499, "ZBL": 1.59, "Kr–C": 1.448, "Molière": 1.491}, "formulas'_errors_in_%_of_r²SCAN's_distance": {"ZBL": 6.5, "Kr–C": -3.0, "Molière": -0.1}, "of_the_methods_but_Hartree–Fock": {"spread_in_%_of_r²SCAN's_distance": 1.7, "against_ZBL": "all stop the atoms closer together"}}, {"energy_eV": 100, "distance_Å": {"r²SCAN": 1.187, "LDA": 1.179, "PBE0": 1.187, "ωB97M-V": 1.19, "Hartree–Fock": 1.202, "MP2": 1.185, "CCSD(T)": 1.19, "ZBL": 1.25, "Kr–C": 1.17, "Molière": 1.227}, "formulas'_errors_in_%_of_r²SCAN's_distance": {"ZBL": 5.3, "Kr–C": -1.4, "Molière": 3.4}, "of_the_methods_but_Hartree–Fock": {"spread_in_%_of_r²SCAN's_distance": 0.9, "against_ZBL": "all stop the atoms closer together"}}, {"energy_eV": 300, "distance_Å": {"r²SCAN": 0.928, "LDA": 0.925, "PBE0": 0.928, "ωB97M-V": 0.929, "Hartree–Fock": 0.932, "MP2": 0.928, "CCSD(T)": 0.929, "ZBL": 0.98, "Kr–C": 0.93, "Molière": 0.994}, "formulas'_errors_in_%_of_r²SCAN's_distance": {"ZBL": 5.6, "Kr–C": 0.2, "Molière": 7.1}, "of_the_methods_but_Hartree–Fock": {"spread_in_%_of_r²SCAN's_distance": 0.5, "against_ZBL": "all stop the atoms closer together"}}, {"energy_eV": 1000, "distance_Å": {"r²SCAN": 0.683, "LDA": 0.682, "PBE0": 0.683, "ωB97M-V": 0.683, "Hartree–Fock": 0.683, "MP2": 0.683, "CCSD(T)": 0.683, "ZBL": 0.724, "Kr–C": 0.692, "Molière": 0.752}, "formulas'_errors_in_%_of_r²SCAN's_distance": {"ZBL": 6.0, "Kr–C": 1.3, "Molière": 10.1}, "of_the_methods_but_Hartree–Fock": {"spread_in_%_of_r²SCAN's_distance": 0.2, "against_ZBL": "all stop the atoms closer together"}}, {"energy_eV": 3000, "distance_Å": {"r²SCAN": 0.505, "LDA": 0.504, "PBE0": 0.505, "ωB97M-V": 0.505, "Hartree–Fock": 0.505, "ZBL": 0.525, "Kr–C": 0.505, "Molière": 0.548}, "formulas'_errors_in_%_of_r²SCAN's_distance": {"ZBL": 4.0, "Kr–C": 0.0, "Molière": 8.5}, "of_the_methods_but_Hartree–Fock": {"spread_in_%_of_r²SCAN's_distance": 0.1, "against_ZBL": "all stop the atoms closer together"}}]}, "momentum_transfer_cross_section": {"about": "The classical scattering integral of 1 − cos θ over the impact area, at that energy in the centre-of-mass frame, by our own quadrature. A calculated curve counts only where it's positive, so the pair's attraction is left out. The nuclear stopping is the energy that the moving atom loses to one at rest, integrated over the impact area, and so is that area times half its loss in a head-on collision. It's for the elements' mean masses, and leaves out electronic stopping.", "values": [{"energy_eV": 100, "area_Å²": {"r²SCAN": 5.1, "LDA": 5.03, "PBE0": 5.11, "ωB97M-V": 5.13, "Hartree–Fock": 5.25, "MP2": 5.08, "CCSD(T)": 5.13, "ZBL": 5.66, "Kr–C": 4.89, "Molière": 5.31}, "formulas'_errors_in_%_of_r²SCAN's_area": {"ZBL": 10.9, "Kr–C": -4.2, "Molière": 4.1}, "nuclear_stopping": {"Kr on Ta": {"energy_in_the_laboratory_eV": 146, "eV_Å²": {"r²SCAN": 323.0, "ZBL": 358.0}}, "Ta on Kr": {"energy_in_the_laboratory_eV": 316, "eV_Å²": {"r²SCAN": 697.0, "ZBL": 774.0}}}}, {"energy_eV": 300, "area_Å²": {"r²SCAN": 3.2, "LDA": 3.18, "PBE0": 3.21, "ωB97M-V": 3.21, "Hartree–Fock": 3.25, "MP2": 3.2, "CCSD(T)": 3.21, "ZBL": 3.55, "Kr–C": 3.18, "Molière": 3.58}, "formulas'_errors_in_%_of_r²SCAN's_area": {"ZBL": 10.7, "Kr–C": -0.9, "Molière": 11.6}, "nuclear_stopping": {"Kr on Ta": {"energy_in_the_laboratory_eV": 439, "eV_Å²": {"r²SCAN": 608.0, "ZBL": 674.0}}, "Ta on Kr": {"energy_in_the_laboratory_eV": 948, "eV_Å²": {"r²SCAN": 1310.0, "ZBL": 1450.0}}}}, {"energy_eV": 1000, "area_Å²": {"r²SCAN": 1.78, "LDA": 1.77, "PBE0": 1.78, "ωB97M-V": 1.78, "Hartree–Fock": 1.78, "MP2": 1.78, "CCSD(T)": 1.78, "ZBL": 2.0, "Kr–C": 1.82, "Molière": 2.13}, "formulas'_errors_in_%_of_r²SCAN's_area": {"ZBL": 12.2, "Kr–C": 2.3, "Molière": 19.6}, "nuclear_stopping": {"Kr on Ta": {"energy_in_the_laboratory_eV": 1463, "eV_Å²": {"r²SCAN": 1130.0, "ZBL": 1260.0}}, "Ta on Kr": {"energy_in_the_laboratory_eV": 3159, "eV_Å²": {"r²SCAN": 2430.0, "ZBL": 2730.0}}}}, {"energy_eV": 3000, "area_Å²": {"r²SCAN": 0.989, "LDA": 0.987, "PBE0": 0.989, "ωB97M-V": 0.989, "Hartree–Fock": 0.989, "ZBL": 1.09, "Kr–C": 1.0, "Molière": 1.19}, "formulas'_errors_in_%_of_r²SCAN's_area": {"ZBL": 10.4, "Kr–C": 1.6, "Molière": 20.6}, "nuclear_stopping": {"Kr on Ta": {"energy_in_the_laboratory_eV": 4389, "eV_Å²": {"r²SCAN": 1880.0, "ZBL": 2070.0}}, "Ta on Kr": {"energy_in_the_laboratory_eV": 9478, "eV_Å²": {"r²SCAN": 4060.0, "ZBL": 4480.0}}}}]}, "electronic_states": {"about": "In r²SCAN. The screening is the energy as a share of the bare nuclei's repulsion. The spin is the excess of electrons with one spin over those with the other, or 2S. Where S² is well over S(S + 1), the determinant mixes several spin states, and its spin needn't be the true ground state's. Other methods' spins are given where their lowest configuration's differs. A dipole is positive if the second atom's end is. The next configuration's energy is over the lowest's, and is given only where one that was run lies within 1 eV. It has to differ in its numbers of σ, π, δ or φ electrons, or of doubly filled orbitals.", "values": [{"distance_Å": 0.35, "screening": 0.0829, "electrons": "40 σ, 45 π, 20 δ, 4 φ", "spin": 1, "S²": 0.76, "highest_filled_level_eV": -2.72, "dipole_D": -0.98, "starts_tried": 13}, {"distance_Å": 0.4, "screening": 0.0647, "electrons": "40 σ, 45 π, 20 δ, 4 φ", "spin": 1, "S²": 0.76, "highest_filled_level_eV": -3.32, "dipole_D": 1.15, "spin_in_other_methods": {"Hartree–Fock": 3}, "next_configuration_eV": 0.3, "starts_tried": 12}, {"distance_Å": 0.45, "screening": 0.0514, "electrons": "39 σ, 46 π, 20 δ, 4 φ", "spin": 3, "S²": 3.75, "highest_filled_level_eV": -4.07, "dipole_D": 0.92, "next_configuration_eV": 0.96, "starts_tried": 12}, {"distance_Å": 0.5, "screening": 0.0409, "electrons": "40 σ, 45 π, 20 δ, 4 φ", "spin": 1, "S²": 0.8, "highest_filled_level_eV": -3.72, "dipole_D": -2.61, "spin_in_other_methods": {"Hartree–Fock": 3}, "next_configuration_eV": 0.03, "starts_tried": 13}, {"distance_Å": 0.6, "screening": 0.0257, "electrons": "40 σ, 45 π, 20 δ, 4 φ", "spin": 1, "S²": 0.77, "highest_filled_level_eV": -3.46, "dipole_D": -3.88, "spin_in_other_methods": {"Hartree–Fock": 3}, "next_configuration_eV": 0.57, "starts_tried": 11}, {"distance_Å": 0.7, "screening": 0.0168, "electrons": "40 σ, 45 π, 20 δ, 4 φ", "spin": 1, "S²": 0.76, "highest_filled_level_eV": -3.48, "dipole_D": -3.51, "spin_in_other_methods": {"Hartree–Fock": 3}, "next_configuration_eV": 0.56, "starts_tried": 11}, {"distance_Å": 0.8, "screening": 0.0115, "electrons": "40 σ, 45 π, 20 δ, 4 φ", "spin": 1, "S²": 0.76, "highest_filled_level_eV": -3.48, "dipole_D": -2.87, "spin_in_other_methods": {"Hartree–Fock": 3}, "next_configuration_eV": 0.71, "starts_tried": 11}, {"distance_Å": 0.9, "screening": 0.0081, "electrons": "40 σ, 45 π, 20 δ, 4 φ", "spin": 1, "S²": 0.76, "highest_filled_level_eV": -3.5, "dipole_D": -2.1, "spin_in_other_methods": {"Hartree–Fock": 3}, "next_configuration_eV": 0.94, "starts_tried": 11}, {"distance_Å": 1.0, "screening": 0.00577, "electrons": "40 σ, 45 π, 20 δ, 4 φ", "spin": 1, "S²": 0.76, "highest_filled_level_eV": -3.54, "dipole_D": -1.43, "next_configuration_eV": 0.07, "starts_tried": 22}, {"distance_Å": 1.1, "screening": 0.00415, "electrons": "41 σ, 44 π, 20 δ, 4 φ", "spin": 1, "S²": 0.75, "highest_filled_level_eV": -4.4, "dipole_D": -1.66, "starts_tried": 17}, {"distance_Å": 1.2, "screening": 0.003, "electrons": "42 σ, 44 π, 19 δ, 4 φ", "spin": 1, "S²": 0.75, "highest_filled_level_eV": -4.03, "dipole_D": -0.81, "next_configuration_eV": 0.98, "starts_tried": 16}, {"distance_Å": 1.3, "screening": 0.00218, "electrons": "42 σ, 44 π, 19 δ, 4 φ", "spin": 1, "S²": 0.75, "highest_filled_level_eV": -3.21, "dipole_D": -0.54, "spin_in_other_methods": {"Hartree–Fock": 3}, "next_configuration_eV": 0.35, "starts_tried": 18}, {"distance_Å": 1.4, "screening": 0.00159, "electrons": "42 σ, 45 π, 18 δ, 4 φ", "spin": 3, "S²": 3.76, "highest_filled_level_eV": -3.38, "dipole_D": -0.55, "next_configuration_eV": 0.16, "starts_tried": 18}, {"distance_Å": 1.5, "screening": 0.00116, "electrons": "42 σ, 45 π, 18 δ, 4 φ", "spin": 3, "S²": 3.77, "highest_filled_level_eV": -3.38, "dipole_D": -0.71, "next_configuration_eV": 0.56, "starts_tried": 15}, {"distance_Å": 1.6, "screening": 0.000838, "electrons": "42 σ, 45 π, 18 δ, 4 φ", "spin": 3, "S²": 3.77, "highest_filled_level_eV": -3.43, "dipole_D": -0.98, "spin_in_other_methods": {"Hartree–Fock": 5}, "next_configuration_eV": 0.3, "starts_tried": 25}, {"distance_Å": 1.8, "screening": 0.000435, "electrons": "42 σ, 46 π, 17 δ, 4 φ", "spin": 3, "S²": 3.79, "highest_filled_level_eV": -3.61, "dipole_D": -1.49, "spin_in_other_methods": {"Hartree–Fock": 5}, "next_configuration_eV": 0.06, "starts_tried": 23}, {"distance_Å": 2.0, "screening": 0.000216, "electrons": "42 σ, 46 π, 17 δ, 4 φ", "spin": 3, "S²": 3.79, "highest_filled_level_eV": -3.79, "dipole_D": -2.08, "spin_in_other_methods": {"Hartree–Fock": 5}, "next_configuration_eV": 0.01, "starts_tried": 22}, {"distance_Å": 2.2, "screening": 0.000104, "electrons": "41 σ, 46 π, 18 δ, 4 φ", "spin": 5, "S²": 8.76, "highest_filled_level_eV": -2.93, "dipole_D": -1.92, "spin_in_other_methods": {"LDA": 3, "PBE0": 3, "ωB97M-V": 3, "MP2": 3, "CCSD(T)": 3}, "next_configuration_eV": 0.03, "starts_tried": 22}, {"distance_Å": 2.4, "screening": 5.05e-05, "electrons": "41 σ, 46 π, 18 δ, 4 φ", "spin": 5, "S²": 8.76, "highest_filled_level_eV": -2.9, "dipole_D": -1.95, "spin_in_other_methods": {"LDA": 3, "PBE0": 3, "ωB97M-V": 3, "MP2": 3, "CCSD(T)": 3}, "next_configuration_eV": 0.03, "starts_tried": 22}, {"distance_Å": 2.6, "screening": 2.73e-05, "electrons": "42 σ, 46 π, 17 δ, 4 φ", "spin": 3, "S²": 3.79, "highest_filled_level_eV": -4.0, "dipole_D": -2.63, "spin_in_other_methods": {"Hartree–Fock": 5}, "next_configuration_eV": 0.0, "starts_tried": 22}, {"distance_Å": 2.8, "screening": 1.51e-05, "electrons": "42 σ, 46 π, 17 δ, 4 φ", "spin": 3, "S²": 3.79, "highest_filled_level_eV": -4.13, "dipole_D": -2.31, "spin_in_other_methods": {"Hartree–Fock": 5}, "next_configuration_eV": 0.06, "starts_tried": 23}, {"distance_Å": 3.0, "screening": 8.61e-06, "electrons": "42 σ, 46 π, 17 δ, 4 φ", "spin": 3, "S²": 3.8, "highest_filled_level_eV": -4.26, "dipole_D": -1.89, "spin_in_other_methods": {"Hartree–Fock": 5}, "next_configuration_eV": 0.12, "starts_tried": 25}, {"distance_Å": 3.25, "screening": 4.2e-06, "electrons": "42 σ, 46 π, 17 δ, 4 φ", "spin": 3, "S²": 3.8, "highest_filled_level_eV": -4.4, "dipole_D": -1.37, "next_configuration_eV": 0.12, "starts_tried": 21}, {"distance_Å": 3.5, "screening": 1.72e-06, "electrons": "42 σ, 46 π, 17 δ, 4 φ", "spin": 3, "S²": 3.79, "highest_filled_level_eV": -4.51, "dipole_D": -0.94, "next_configuration_eV": 0.07, "starts_tried": 21}]}, "convergence_with_the_basis": [{"distance_Å": 0.5, "r²SCAN_eV": {"double_zeta": 3125.5, "triple_zeta": 3099.0, "quadruple_zeta": 3095.2}, "triple_over_quadruple_in_%": 0.1}, {"distance_Å": 0.9, "r²SCAN_eV": {"double_zeta": 344.4, "triple_zeta": 340.8, "quadruple_zeta": 338.7}, "triple_over_quadruple_in_%": 0.6}, {"distance_Å": 1.5, "r²SCAN_eV": {"double_zeta": 29.41, "triple_zeta": 29.16, "quadruple_zeta": 28.89}, "triple_over_quadruple_in_%": 0.9}, {"distance_Å": 2.0, "r²SCAN_eV": {"double_zeta": 4.137, "triple_zeta": 4.088, "quadruple_zeta": 4.058}, "triple_over_quadruple_in_%": 0.7}], "against_VASP": {"about": "How close VASP's PAW files can come. These are other runs than those above: r²SCAN without spin and with Fermi smearing of 0.3 eV, for the pair and its atoms, so that both codes treat spin and occupations alike. The values are free energies. VASP had its PBE-made files, a cubic box of 11 Å and the stated cutoff. Its error is against PySCF with all electrons, and includes those of its frozen cores, its overlapping spheres, its cutoff and its box, and that of PySCF's basis. The box's reached 3.5% in tests with Cs, at 3 eV. VASP's error is given as a percentage only where the all-electron repulsion is over 3 eV. A null is a run that didn't converge or finish, as VASP's may not where its spheres overlap far.", "values": [{"distance_Å": 1.1, "all_electrons_eV": 141.8, "VASP_eV": {"Kr and Ta at 400 eV": 99.24, "Kr and Ta_pv at 400 eV": 126.1, "Kr_GW and Ta_sv_GW at 900 eV": 137.0}, "error_in_%": {"Kr and Ta at 400 eV": -30.0, "Kr and Ta_pv at 400 eV": -11.1, "Kr_GW and Ta_sv_GW at 900 eV": -3.4}}, {"distance_Å": 1.2, "all_electrons_eV": 93.68, "VASP_eV": {"Kr and Ta at 400 eV": 74.95, "Kr and Ta_pv at 400 eV": 89.89, "Kr_GW and Ta_sv_GW at 900 eV": 92.93}, "error_in_%": {"Kr and Ta at 400 eV": -20.0, "Kr and Ta_pv at 400 eV": -4.1, "Kr_GW and Ta_sv_GW at 900 eV": -0.8}}, {"distance_Å": 1.3, "all_electrons_eV": 62.4, "VASP_eV": {"Kr and Ta at 400 eV": 55.21, "Kr and Ta_pv at 400 eV": 62.89, "Kr_GW and Ta_sv_GW at 900 eV": 62.77}, "error_in_%": {"Kr and Ta at 400 eV": -11.5, "Kr and Ta_pv at 400 eV": 0.8, "Kr_GW and Ta_sv_GW at 900 eV": 0.6}}, {"distance_Å": 1.4, "all_electrons_eV": 41.93, "VASP_eV": {"Kr and Ta at 400 eV": 39.62, "Kr and Ta_pv at 400 eV": 43.38, "Kr_GW and Ta_sv_GW at 900 eV": 42.4}, "error_in_%": {"Kr and Ta at 400 eV": -5.5, "Kr and Ta_pv at 400 eV": 3.5, "Kr_GW and Ta_sv_GW at 900 eV": 1.1}}, {"distance_Å": 1.5, "all_electrons_eV": 28.26, "VASP_eV": {"Kr and Ta at 400 eV": 27.78, "Kr and Ta_pv at 400 eV": 29.51, "Kr_GW and Ta_sv_GW at 900 eV": 28.6}, "error_in_%": {"Kr and Ta at 400 eV": -1.7, "Kr and Ta_pv at 400 eV": 4.4, "Kr_GW and Ta_sv_GW at 900 eV": 1.2}}, {"distance_Å": 1.6, "all_electrons_eV": 19.03, "VASP_eV": {"Kr and Ta at 400 eV": 19.12, "Kr and Ta_pv at 400 eV": 19.85, "Kr_GW and Ta_sv_GW at 900 eV": 19.25}, "error_in_%": {"Kr and Ta at 400 eV": 0.5, "Kr and Ta_pv at 400 eV": 4.3, "Kr_GW and Ta_sv_GW at 900 eV": 1.2}}, {"distance_Å": 1.8, "all_electrons_eV": 8.52, "VASP_eV": {"Kr and Ta at 400 eV": 8.706, "Kr and Ta_pv at 400 eV": 8.793, "Kr_GW and Ta_sv_GW at 900 eV": 8.628}, "error_in_%": {"Kr and Ta at 400 eV": 2.2, "Kr and Ta_pv at 400 eV": 3.2, "Kr_GW and Ta_sv_GW at 900 eV": 1.3}}, {"distance_Å": 2.0, "all_electrons_eV": 3.746, "VASP_eV": {"Kr and Ta at 400 eV": 3.826, "Kr and Ta_pv at 400 eV": 3.84, "Kr_GW and Ta_sv_GW at 900 eV": 3.781}, "error_in_%": {"Kr and Ta at 400 eV": 2.1, "Kr and Ta_pv at 400 eV": 2.5, "Kr_GW and Ta_sv_GW at 900 eV": 0.9}}, {"distance_Å": 2.2, "all_electrons_eV": 1.642, "VASP_eV": {"Kr and Ta at 400 eV": 1.658, "Kr and Ta_pv at 400 eV": 1.683, "Kr_GW and Ta_sv_GW at 900 eV": 1.643}}, {"distance_Å": 2.4, "all_electrons_eV": 0.749, "VASP_eV": {"Kr and Ta at 400 eV": 0.738, "Kr and Ta_pv at 400 eV": 0.772, "Kr_GW and Ta_sv_GW at 900 eV": 0.742}}]}, "run_times": ["a free atom's levels in PySCF, in r²SCAN and then Hartree–Fock, to choose its frozen core, 2 runs (1 atoms): 3 to 37 s each on 16 vCPUs (AMD EPYC, Intel Xeon).", "all-electron runs of a free atom in PySCF: a search of its configurations in r²SCAN, and then LDA, PBE0, ωB97M-V, Hartree–Fock, MP2 and CCSD(T), 2 runs (1 atoms): 44 to 388 s each on 16 vCPUs (Intel Xeon).", "all-electron runs of the pair at each distance in PySCF: a search of its configurations in r²SCAN, and then LDA, PBE0, ωB97M-V, Hartree–Fock, MP2 and CCSD(T) (2 atoms): 9,524 s on 32 vCPUs (AMD EPYC).", "a search of the pair's configurations, in all-electron Hartree–Fock in PySCF (2 atoms): 4,220 s on 32 vCPUs (Intel Xeon).", "all-electron runs of a free atom in PySCF, from each high-spin filling of its s and d orbitals: r²SCAN, LDA, PBE0, ωB97M-V, Hartree–Fock, MP2 and CCSD(T) (1 atoms): 281 s on 16 vCPUs (Intel Xeon).", "all-electron r²SCAN single points without spin in PySCF, of the pair and its atoms (2 atoms): 210 s on 16 vCPUs (AMD EPYC)."]}